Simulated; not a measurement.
{"formula": "HfSi", "space_group": "Pnma", "property": "phonon-limited electrical resistivity", "method": {"name": "Harmonic phonons and their coupling to the electrons by linear response in PBEsol, with spin–orbit coupling, and then the Boltzmann equation, whose result our own script scales to the converged plasma energy", "program": "dft", "known_error": "In our tests on 16 heavy metals it gave 0.6 to 1.3 times the measured resistivities, and typically 0.85 times."}, "notes": ["The mesh of phonons stands for a supercell 11 Å wide. The electrons' smearing of 0.4 eV, with which the phonons were calculated, can hide a weak charge-density wave. For the sums over the Fermi surface, the phonons and their coupling were interpolated onto a much denser mesh.", "The resistivity that is given without an axis is the inverse of the conductivity's mean over directions, the mean free path is a mean too, and the plasma energy a root mean square.", "In our tests on 19 superconductors, which were without spin–orbit coupling, λ in PBEsol missed the value inferred from experiment by a factor of 1.4 on average.", "It's in PBEsol since we don't run r²SCAN's linear response with spin–orbit coupling."], "caution": "Some of these results are doubtful; see the notes after them.", "structure": {"cell": {"a": 6.868, "b": 3.772, "c": 5.226}, "sites": [["Hf", "4c", 0.1755, 0.25, 0.1257], ["Si", "4c", 0.043, 0.25, 0.6392]], "relaxed_in": "r²SCAN", "starting_structure": "a measured one from the Crystallography Open Database"}, "values": {"resistivity_300K_microohm_cm": 24, "resistivity_by_axis_300K_microohm_cm": {"a": 24, "b": 23, "c": 27}, "resistivity_rise_300K_percent_per_K": 0.39, "resistivity_77K_microohm_cm": 3.2, "resistivity_of_8nm_wire_along_best_of_three_axes_300K_microohm_cm": 65, "current_weighted_mean_free_path_300K_nm": 17, "drude_lifetime_300K_fs": 35, "electronic_thermal_conductivity_by_wiedemann_franz_300K_W_per_m_K": 30, "plasma_energy_eV": 2.4, "plasma_energy_by_axis_eV": {"a": 2.4, "b": 2.5, "c": 2.3}, "root_mean_square_fermi_speed_1e6_m_per_s": 0.45, "states_of_both_spins_at_fermi_level_per_eV_per_atom": 0.18, "electron_phonon_coupling_lambda": 0.13, "transport_electron_phonon_coupling": 0.13, "phonon_energy_below_which_half_of_the_transport_coupling_lies_meV": 17, "phonon_energy_below_which_half_of_the_resistivity_at_77K_lies_meV": 15}, "ground_state": {"method": "r²SCAN", "program": "dft", "energy_above_hull_meV_per_atom": 0, "magnetic_order": "none"}, "notes_on_the_results": {"notes": ["The values aren't for the structure given, but for the one to which it relaxes again in PBEsol without spin–orbit coupling, where its volume is 1.5% smaller.", "In μΩ cm, the resistivity is 1207 times the transport coupling, λ_tr, over the square of the plasma energy in eV, times 0.91 for how fully 300 K excites the phonons, and times 0.97 for the rest: the current favours the states that scatter least, and the bands change within kT of the Fermi level. The rise with temperature and the value at 77 K are by Ziman's formula, which at 77 K lay 10 to 80% above the full Boltzmann equation in our tests.", "The wire is a square one along b, the best of three directions at right angles, whose walls scatter every electron diffusely. Wires in other directions may differ: in our two tests on cubic metals, they gave up to 7% more in NiAl, and about twice as much in ReO₃.", "The mean free path isn't scaled to the converged plasma energy, and its convergence with the mesh for the Fermi surface wasn't checked. With an eighth of the points on the mesh for the Fermi surface, the resistivity comes out within 1%, and the wire's differs by under 1%. The full mesh's density of states is within 3% of the converged one. The phonons' own mesh wasn't refined. At q = (0, 0.5, 0), q = (0, 0.5, 0.5), q = (0.5, 0, 0), q = (0.5, 0, 0.5), q = (0.5, 0.5, 0) and q = (0.5, 0.5, 0.5) in the reciprocal axes of the cell that is given, where a distortion would double the primitive cell, the phonons are merely interpolated, so an instability there could be missed."]}, "run_times": {"this_property": ["PBEsol single point, 2 runs (8 atoms): 3 s (72 k-points) and 30 s (630 k-points) on 4 vCPUs (AMD EPYC).", "PBEsol relaxation (8 atoms, 280 k-points, 6 steps): 35 s on 4 vCPUs (Intel Xeon Platinum 8259CL).", "PBEsol+SOC DFPT electron–phonon coupling with its ground state, Boltzmann resistivity and Eliashberg equations (8 atoms, 324 k-points, 12-point q-mesh, 6,144-point fine k- and q-mesh): 3.1 h on 60 vCPUs (Intel Xeon).", "Together these used 189 vCPU-hours."]}}